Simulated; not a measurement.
{"formula": "Tl4OF2", "space_group": "I-42m", "property": "relaxed structure and formation energy", "method": {"name": "r²SCAN+rVV10", "program": "our DFT code"}, "notes": ["The values with spin–orbit coupling rest on a further run, with no atom moved. All the others leave it out. In our tests on six compounds, our DFT code and VASP differed by 0.01 eV per atom on average in the coupling's effect on the formation energy.", "The hull is built from a list of measured and predicted phases of these elements, in the same method. Most of those were relaxed by a learned potential and then loosely by DFT, which in a few left the potential's cell as it was.", "Without spin–orbit coupling, which lowers free atoms of Tl, Pb, Bi and Po, the cohesive energy is too high.", "The formation energy is relative to hcp Tl, O₂ molecules and F₂ molecules.", "Our list of phases has no other structure of this formula, so none was compared.", "The gap in r²SCAN+rVV10 is typically 20 to 30% too narrow, by our tests."], "caution": "Some of these results are doubtful; see the notes after them.", "structure": {"cell": {"a": 6.566, "c": 7.297}, "sites": [["Tl", "8i", 0.2517, 0.2517, 0.4132], ["O", "2a", 0, 0, 0], ["F", "4d", 0, 0.5, 0.25]], "relaxed_in": "r²SCAN+rVV10", "before_relaxation": {"source": "a calculated one from the Alexandria database", "space_group": "I-42m", "cell": {"a": 6.079, "c": 10.288}, "sites": [["Tl", "8i", 0.2468, 0.2468, 0.3958], ["O", "2a", 0, 0, 0], ["F", "4d", 0, 0.5, 0.25]]}}, "values": {"formation_energy_eV_per_atom": -1.265, "energy_above_hull_meV_per_atom": 106, "cohesive_energy_eV_per_atom": 3.27, "band_gap_eV": 1.21, "gap_is_direct": false, "least_direct_gap_eV": 1.67, "density_g_per_cm3": 9.2, "volume_Å3_per_atom": 22.47, "magnetic_order": "none", "formation_energy_with_spin_orbit_eV_per_atom": -1.185, "band_gap_with_spin_orbit_eV": 1.16, "least_direct_gap_with_spin_orbit_eV": 1.59, "dimensions_of_bonding": 3, "is_polar": false, "nearest_neighbours_Å": {"Tl–O": 2.39, "Tl–F": 2.61}, "neighbours": {"Tl": "1 O at 2.39 Å and 2 F at 2.61 Å [TlOF₂, with angles of 97 and 126°]", "O": "4 Tl at 2.39 Å", "F": "4 Tl at 2.61 Å"}, "shortest_distances_of_other_pairs_Å": {"Tl–Tl": 3.5}, "lowest_mixture_of_other_formulas": [{"formula": "TlF", "space_group": "Pbcm", "share_of_atoms": 0.571, "formation_energy_eV_per_atom": -1.889, "structure_is_from": "the Materials Project"}, {"formula": "Tl2O", "space_group": "R-3m", "share_of_atoms": 0.429, "formation_energy_eV_per_atom": -0.68, "structure_is_from": "the Materials Project"}], "energy_above_that_mixture_meV_per_atom": 106}, "notes_on_the_results": {"notes": ["DFT reaches this structure both by itself and after a learned potential has taken the relaxation's first steps. No distortion of lower symmetry was looked for, except any that an order of spins or orbitals brings, so the crystal may be unstable against one.", "The crystal's relaxation moved far from the starting structure.", "Through its 1 O and 2 F, Tl shares corners with 9 Tl (Tl–O/F–Tl 94 to 149°).", "No moments survive from a start with parallel spins.", "The band gap is indirect, from the zone-boundary point k = (0.5, 0, 0.5) to a point near k = (0, 0, 0.86). The least direct gap lies at a point near k = (0.06, 0, 0.94). Here k is in the reciprocal axes of the conventional cell."], "on_the_method": {"known_error": "On compounds with a large volume per atom in our tests, it missed measured formation enthalpies by 0.06 eV per atom and volumes by 1.7% on average. Its competing phases and elements may have used any of our builds. Put on one zero, their energies agreed within 0.13 meV per atom in nine of ten, but about one magnetic run in fifty ended in another state."}}, "run_times": {"relaxation_and_ground_state": ["The learned potential PET-MAD, first guess at the structure, which DFT may not use (7 atoms): 12 s on 4 vCPUs (Intel Xeon).", "Our DFT code, r²SCAN+rVV10 single point, 3 runs (7 atoms): from 6 s (45 k-points) to 12 s (75 k-points, spin-polarised) on 4 vCPUs (Intel Xeon), summing to 30 s.", "Our DFT code, r²SCAN+rVV10 relaxation, 3 runs (7 atoms): from 15 s (32 k-points, 9 steps) to 16 s (4×4×4 k-mesh, 8 steps) on 4 vCPUs (Intel Xeon), summing to 46 s.", "Our DFT code, r²SCAN+rVV10 relaxation (7 atoms, 256 k-points, 6 steps): 17 s on 16 vCPUs (Intel Xeon).", "Our DFT code, r²SCAN+rVV10 single point with band energies, 5 runs (7 atoms, 4×4×4 k-mesh): from 8 s (bands at 6 k-points) to 18 s (bands at 60 k-points) on 4 vCPUs (Intel Xeon), summing to 62 s.", "Our DFT code, r²SCAN+rVV10+SOC single point with band energies (7 atoms, 45 k-points, bands at 11 k-points): 16 s on 4 vCPUs (Intel Xeon).", "Together these used 16 vCPU-minutes."]}}